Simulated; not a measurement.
{"material": "Hf0.25Zr0.75O2 with Ti on 6.25% of the cation sites, stress-free", "series": ["Fluorite oxides with 2 Ti on cation sites, in a cell of 32 formula units, stress-free: the host changes", "Hf0.25Zr0.75O2 with 2 X on cation sites, in a cell of 32 formula units, stress-free: the element X changes", "Hf0.25Zr0.75O2 with n Ti on cation sites, in a cell of 32 formula units, stress-free: the number n changes"], "method": "Plane-wave PAW DFT in our DFT code, with static nuclei, in a neutral periodic cell of 32 formula units, Zr23Hf7Ti2O64. Structures were searched with the learned potential PET-MAD, which also proposed the steps, and relaxed on r²SCAN+rVV10's forces at the k-point (¼, ¼, ¼). Values in r²SCAN, PBEsol and LDA are each relaxed again in that functional, on its own lattice, and HSE06's are single points on the r²SCAN+rVV10 structures. Energies, gaps and charges are taken on four k-points that include Γ, after a search for lower electronic states, which also tries spin in the main method, and in the others if the gap is narrow. A gap is between the last filled and the first empty level there, a defect's included. The smooth cutoff is centred at 570 eV, or 510 eV in HSE06. The cell's edges are free and its angles held, but for the monoclinic phase's own. The polar phase's long axis is a, its polar and spacer layers alternate along b, and its polar axis is c. Space groups are those of the pure oxides. Each phase was tested for a plateau by relaxing its atoms further, towards 0.001 eV/Å, and then its cell if they moved, and any fall of over 0.5 meV per formula unit was kept. The cations are in one fixed quasi-random arrangement. Coordinations are Hoppe's effective ones, with their weighted bond lengths. The search for the tetragonal phase leans against forms in which Hf and Zr lose their eighth bond, and of two searches for a sevenfold phase, one that keeps it whole is preferred to one that half collapses. Two cells' levels are lined up by the mean electrostatic potential at their O atoms. There is no vibrational, surface or interface energy.", "known_errors": ["The checks against measurements give mean differences, for r²SCAN+rVV10 unless another method is named. Our marks were set beforehand. A value's is in brackets, and changes between compositions or stresses have to be within 50% of their size, with 80% going the right way.", "The polar phase's lattice constants, against measured ones of HfO2 with Ce, Y or Zr and of ZrO2: 0.6% off on 16 values (mark 1%). This met our marks.", "The HSE06 gap, against a film of Hf0.5Zr0.5O2: 6% too high on 1 value (mark 10%). This met our marks.", "The tetragonal phase's energy over the monoclinic's at 0 K, against the heats of that change in hot HfO2 and ZrO2: 28% too high on 2 values (mark 30%); the change is 98% off. This missed our marks.", "Whether the dopants with which one lab found a high remanent polarisation (Y, La, Sr, Ba, Nd, Sm and Er) favour polar over monoclinic HfO2, at 6.25%, more than those with a low one (Al, Ga, In, Mg, Co and Ni): 42 of 42 pairs go the right way. This met our marks. The order within either group wasn't tested.", "Which way HfO2's phases move with more Y, Sr, Ba, Mg or Ce, against experiment: 5 of 6 go the right way. This met our marks. The wrong one is Mg's.", "Other dopants weren't checked, nor the effects of vacancies or strain.", "VASP's r²SCAN+rVV10 differs by 6% on 23 energies (of 36 meV per formula unit on average).", "In undoped crystals, on 33 energies (of 47 meV per formula unit on average), the differences from the RPA are 6% for r²SCAN+rVV10, 33% for r²SCAN, 13% for PBEsol, 35% for LDA and 50% for HSE06.", "A doped cell's stress-free phases are searched twice, the second time harder. So a lower form may remain.", "Another quasi-random arrangement of the dopants changed 84 energies between phases by 24% on average, and 28 meV per formula unit at most."], "energy_over_the_polar_phase_meV_per_formula_unit": {"monoclinic (P2₁/c)": {"r²SCAN+rVV10": -39.3, "r²SCAN": -54.9, "PBEsol": -57.6, "LDA": -45.2, "HSE06": -66.3, "methods_agree_on_the_sign": "yes"}, "antipolar orthorhombic (Pbca)": {"r²SCAN+rVV10": -11.8, "r²SCAN": -6.6, "PBEsol": -9.6, "LDA": -12.4, "HSE06": -3.6, "methods_agree_on_the_sign": "yes"}, "tetragonal (P4₂/nmc)": {"r²SCAN+rVV10": 29.4, "r²SCAN": 30.0, "PBEsol": 29.5, "LDA": 20.6, "HSE06": 28.5, "methods_agree_on_the_sign": "yes"}}, "lowest_of_these": {"r²SCAN+rVV10": "monoclinic", "r²SCAN": "monoclinic", "PBEsol": "monoclinic", "LDA": "monoclinic", "HSE06": "monoclinic"}, "r²SCAN+rVV10_over_the_polar_phase_in_two_other_quasi_random_arrangements_searched_once_meV_per_formula_unit": [{"monoclinic": -39.5, "antipolar": -14.1, "tetragonal": 36.2, "Pbcn": 75.6}, {"monoclinic": -39.6, "antipolar": -13.1, "tetragonal": 27.7, "Pbcn": 75.5}], "changes": {"from": "Hf0.25Zr0.75O2, stress-free", "the monoclinic (P2₁/c) phase's energy over the polar phase's, in meV per formula unit": {"r²SCAN+rVV10": -2.9, "r²SCAN": -2.0, "PBEsol": -3.1, "LDA": -3.5, "HSE06": -2.4, "methods_agree_on_the_sign": "too close to tell"}, "the antipolar orthorhombic (Pbca) phase's energy over the polar phase's, in meV per formula unit": {"r²SCAN+rVV10": 3.5, "r²SCAN": 4.9, "PBEsol": 3.0, "LDA": 2.1, "HSE06": 5.4, "methods_agree_on_the_sign": "yes"}, "the tetragonal (P4₂/nmc) phase's energy over the polar phase's, in meV per formula unit": {"r²SCAN+rVV10": -10.9, "r²SCAN": -13.3, "PBEsol": -8.7, "LDA": -4.0, "HSE06": -14.3, "methods_agree_on_the_sign": "yes"}, "the polar phase's gap, in eV": {"r²SCAN+rVV10": -1.08, "r²SCAN": -1.07, "PBEsol": -0.92, "LDA": -0.93, "HSE06": -0.94, "methods_agree_on_the_sign": "yes"}, "the polar phase's last filled and first empty levels, in eV": {"HSE06": [0.03, -0.91]}}, "phases": {"polar orthorhombic (Pca2₁)": {"search": "PET-MAD relaxed 51 starts, of which 51 kept this phase, and r²SCAN+rVV10 refined 2.", "r²SCAN+rVV10": {"a_b_c_A": [5.254, 5.031, 5.059], "volume_per_cation_site_A3": 33.43, "by_element": {"Ti": {"coordination": 5.8, "bond_A": 2.01, "bader_charge_e": 2.36}, "Zr": {"coordination": 6.7, "bond_A": 2.143, "bader_charge_e": 2.69}, "Hf": {"coordination": 6.8, "bond_A": 2.13, "bader_charge_e": 2.73}, "O": {"coordination": 3.4, "bond_A": 2.129, "bader_charge_e": -1.34}}, "mean_anion_shifts_from_fluorite_A": {"tetragonal_along_a": 0.362, "polar_along_c": 0.28, "antipolar_along_c": 0.278}, "rms_shift_from_the_pure_phase_A": 0.06}, "r²SCAN": {"a_b_c_A": [5.276, 5.042, 5.075]}, "PBEsol": {"a_b_c_A": [5.242, 5.023, 5.05]}, "LDA": {"a_b_c_A": [5.193, 4.986, 5.007]}, "gap_eV": {"r²SCAN+rVV10": 3.41, "r²SCAN": 3.41, "PBEsol": 3.03, "LDA": 3.04, "HSE06": 4.68}}, "monoclinic (P2₁/c)": {"search": "PET-MAD relaxed 51 starts, of which 51 kept this phase, and r²SCAN+rVV10 refined 2.", "r²SCAN+rVV10": {"a_b_c_A": [5.274, 5.101, 5.2], "angles_deg": [90.0, 90.0, 99.2], "volume_per_cation_site_A3": 34.52, "by_element": {"Ti": {"coordination": 5.7, "bond_A": 2.01, "bader_charge_e": 2.35}, "Zr": {"coordination": 6.7, "bond_A": 2.138, "bader_charge_e": 2.68}, "Hf": {"coordination": 6.8, "bond_A": 2.128, "bader_charge_e": 2.72}, "O": {"coordination": 3.4, "bond_A": 2.128, "bader_charge_e": -1.33}}}, "r²SCAN": {"a_b_c_A": [5.314, 5.125, 5.194], "angles_deg": [90.0, 90.0, 99.4]}, "PBEsol": {"a_b_c_A": [5.279, 5.101, 5.184], "angles_deg": [90.0, 90.0, 99.6]}, "LDA": {"a_b_c_A": [5.221, 5.057, 5.153], "angles_deg": [90.0, 90.0, 99.5]}, "gap_eV": {"r²SCAN+rVV10": 3.4, "r²SCAN": 3.38, "PBEsol": 2.99, "LDA": 3.01, "HSE06": 4.64}, "last_filled_and_first_empty_levels'_shifts_from_the_polar_phase_eV": {"HSE06": [0.02, -0.02]}}, "antipolar orthorhombic (Pbca)": {"search": "PET-MAD relaxed 51 starts, of which 51 kept this phase, and r²SCAN+rVV10 refined 2.", "r²SCAN+rVV10": {"a_b_c_A": [5.233, 5.002, 5.06], "volume_per_cation_site_A3": 33.11, "by_element": {"Ti": {"coordination": 6.4, "bond_A": 2.043, "bader_charge_e": 2.36}, "Zr": {"coordination": 6.8, "bond_A": 2.146, "bader_charge_e": 2.69}, "Hf": {"coordination": 6.9, "bond_A": 2.135, "bader_charge_e": 2.73}, "O": {"coordination": 3.4, "bond_A": 2.133, "bader_charge_e": -1.34}}}, "r²SCAN": {"a_b_c_A": [5.242, 5.016, 5.074]}, "PBEsol": {"a_b_c_A": [5.224, 4.994, 5.05]}, "LDA": {"a_b_c_A": [5.186, 4.957, 5.008]}, "gap_eV": {"r²SCAN+rVV10": 3.42, "r²SCAN": 3.39, "PBEsol": 3.03, "LDA": 3.07, "HSE06": 4.66}, "last_filled_and_first_empty_levels'_shifts_from_the_polar_phase_eV": {"HSE06": [-0.12, -0.13]}}, "tetragonal (P4₂/nmc)": {"search": "PET-MAD relaxed 51 starts, of which 51 kept this phase, and r²SCAN+rVV10 refined 3.", "r²SCAN+rVV10": {"a_b_c_A": [5.203, 5.064, 5.064], "volume_per_cation_site_A3": 33.35, "by_element": {"Ti": {"coordination": 4.2, "bond_A": 1.889, "bader_charge_e": 2.33}, "Zr": {"coordination": 6.5, "bond_A": 2.145, "bader_charge_e": 2.7}, "Hf": {"coordination": 6.5, "bond_A": 2.135, "bader_charge_e": 2.74}, "O": {"coordination": 3.1, "bond_A": 2.123, "bader_charge_e": -1.34}}, "rms_shift_from_the_pure_phase_A": 0.13, "share_of_Hf_and_Zr_with_eight_bonds_of_those_that_vacancies_allow": 0.97}, "r²SCAN": {"a_b_c_A": [5.232, 5.077, 5.075]}, "PBEsol": {"a_b_c_A": [5.183, 5.055, 5.055]}, "LDA": {"a_b_c_A": [5.104, 5.013, 5.018]}, "gap_eV": {"r²SCAN+rVV10": 3.83, "r²SCAN": 3.86, "PBEsol": 3.42, "LDA": 3.36, "HSE06": 5.12}, "last_filled_and_first_empty_levels'_shifts_from_the_polar_phase_eV": {"HSE06": [-0.13, 0.31]}}, "non-polar orthorhombic (Pbcn)": {"search": "PET-MAD relaxed 51 starts, of which 51 kept this phase, and r²SCAN+rVV10 refined 2.", "not_found": "In r²SCAN+rVV10 it relaxed to a structure nearer to the polar phase. It ended 0.06 Å rms from the pure polar phase, with 0 atoms over 0.7 Å from its sites, and 3% of the way to the Pbcn phase. That end lies at +0.0 meV per formula unit from the polar phase."}}, "r²SCAN+rVV10_structure_of_the_polar_phase": {"cell_A": [[10.507, 0.0, 0.0], [0.0, 10.061, 0.0], [0.0, 0.0, 10.118]], "fractional_positions": {"Ti": "0.0209 0.0037 0.0016; 0.2304 0.5032 0.2537", "Zr": "0.0158 0.0088 0.5000; 0.9861 0.2389 0.2461; 0.0175 0.5090 0.0031; 0.0146 0.5076 0.4993; 0.9879 0.7422 0.2514; 0.9847 0.7436 0.7498; 0.2344 0.0095 0.2487; 0.2330 0.0073 0.7530; 0.2631 0.2438 0.0007; 0.2650 0.2422 0.5002; 0.2336 0.5093 0.7487; 0.2665 0.7398 0.0020; 0.5141 0.0111 0.0001; 0.5141 0.0084 0.4995; 0.5149 0.5080 0.4990; 0.4836 0.7394 0.2484; 0.4834 0.7422 0.7480; 0.7352 0.0090 0.2473; 0.7659 0.2414 0.4989; 0.7364 0.5078 0.2490; 0.7351 0.5092 0.7519; 0.7652 0.7462 0.0021; 0.7646 0.7424 0.5002", "Hf": "0.9831 0.2391 0.7518; 0.2644 0.7379 0.4960; 0.4855 0.2448 0.2521; 0.4833 0.2429 0.7504; 0.5164 0.5097 0.9996; 0.7336 0.0115 0.7497; 0.7678 0.2400 0.9979", "O": "0.1353 0.1452 0.1266; 0.1166 0.1444 0.3767; 0.1336 0.1456 0.6289; 0.1085 0.1393 0.8813; 0.0709 0.4116 0.1844; 0.1865 0.4122 0.4235; 0.0675 0.4080 0.6782; 0.1825 0.4097 0.9276; 0.1426 0.6372 0.1323; 0.1161 0.6425 0.3766; 0.1330 0.6461 0.6259; 0.1154 0.6477 0.8791; 0.0648 0.9114 0.1714; 0.1813 0.9066 0.4255; 0.0661 0.9111 0.6797; 0.1806 0.9138 0.9367; 0.3852 0.1149 0.1269; 0.3656 0.1060 0.3754; 0.3837 0.1068 0.6267; 0.3633 0.1100 0.8762; 0.3138 0.3542 0.1872; 0.4362 0.3369 0.4329; 0.3176 0.3419 0.6798; 0.4332 0.3420 0.9313; 0.3880 0.6088 0.1215; 0.3596 0.6008 0.3677; 0.3821 0.6067 0.6210; 0.3665 0.6058 0.8735; 0.3178 0.8434 0.1787; 0.4320 0.8365 0.4313; 0.3136 0.8400 0.6780; 0.4309 0.8439 0.9271; 0.6359 0.1470 0.1246; 0.6153 0.1452 0.3736; 0.6328 0.1459 0.6253; 0.6144 0.1463 0.8747; 0.5664 0.4109 0.1806; 0.6844 0.4102 0.4296; 0.5666 0.4108 0.6816; 0.6848 0.4109 0.9322; 0.6369 0.6436 0.1247; 0.6150 0.6437 0.3750; 0.6335 0.6443 0.6255; 0.6148 0.6461 0.8762; 0.5658 0.9106 0.1785; 0.6831 0.9115 0.4306; 0.5661 0.9114 0.6807; 0.6837 0.9133 0.9302; 0.8899 0.1012 0.1166; 0.8669 0.1057 0.3717; 0.8830 0.1058 0.6239; 0.8626 0.1102 0.8710; 0.8193 0.3387 0.1774; 0.9345 0.3392 0.4284; 0.8178 0.3409 0.6800; 0.9337 0.3435 0.9287; 0.8880 0.6080 0.1269; 0.8657 0.6062 0.3761; 0.8842 0.6070 0.6266; 0.8664 0.6142 0.8778; 0.8153 0.8377 0.1850; 0.9338 0.8400 0.4313; 0.8161 0.8418 0.6832; 0.9372 0.8562 0.9357"}}, "run_times": ["one phase's search with PET-MAD, and its r²SCAN+rVV10 relaxations in our DFT code, 20 runs (96 atoms): 123 to 403 s each on 8 vCPUs (AMD EPYC, AMD EPYC 9755, Intel Xeon).", "tighter r²SCAN+rVV10 relaxations of the phases in our DFT code, 14 runs (96 atoms): 47 to 102 s each on 8 vCPUs (AMD EPYC 9755, Intel Xeon 6975P-C).", "r²SCAN+rVV10 single points in our DFT code, with a search for lower electronic states and Bader charges (96 atoms): 2,106 s on 8 vCPUs (AMD EPYC 9755).", "the phases, bands and saddle relaxed again in r²SCAN, in our DFT code, with steps from PET-MAD (96 atoms): 2,276 s on 8 vCPUs (AMD EPYC 9755).", "tighter r²SCAN relaxations of the phases in our DFT code (96 atoms): 246 s on 8 vCPUs (AMD EPYC 9755).", "r²SCAN single points in our DFT code, with a search for lower electronic states (96 atoms): 669 s on 8 vCPUs (AMD EPYC 9755).", "the phases, bands and saddle relaxed again in PBEsol, in our DFT code, with steps from PET-MAD (96 atoms): 1,359 s on 8 vCPUs (AMD EPYC 9755).", "tighter PBEsol relaxations of the phases in our DFT code (96 atoms): 149 s on 8 vCPUs (AMD EPYC 9755).", "PBEsol single points in our DFT code, with a search for lower electronic states (96 atoms): 192 s on 8 vCPUs (AMD EPYC 9755).", "the phases, bands and saddle relaxed again in LDA, in our DFT code, with steps from PET-MAD (96 atoms): 1,913 s on 8 vCPUs (AMD EPYC 9755).", "tighter LDA relaxations of the phases in our DFT code (96 atoms): 166 s on 8 vCPUs (AMD EPYC 9755).", "LDA single points in our DFT code, with a search for lower electronic states (96 atoms): 177 s on 8 vCPUs (AMD EPYC 9755).", "HSE06 single points in our DFT code, with a search for lower electronic states, 2 runs (96 atoms): 62 to 81 s each on one H100.", "r²SCAN+rVV10 single points in our DFT code, with a search for lower electronic states, 3 runs (96 atoms): 197 to 314 s each on 8 vCPUs (AMD EPYC 9755)."]}